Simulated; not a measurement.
{"formula": "CaLa6Mg2", "space_group": "C2/m", "property": "relaxed structure and formation energy", "method": {"name": "r²SCAN", "program": "dft", "known_error": "On alloys and other crystals with few anions or none in our tests, it missed measured formation enthalpies by 0.05 eV per atom and volumes by 1.5% on average. Its competing phases and elements may have used any of our builds. Put on one zero, their energies agreed within 0.13 meV per atom in nine of ten, but about one magnetic run in fifty ended in another state."}, "notes": ["A learned potential took the relaxation's first steps, and DFT finished it. No distortion of lower symmetry was looked for, except any that an order of spins or orbitals brings, so the crystal may be unstable against one.", "The hull is built from a list of measured and predicted phases of these elements, in the same method. Most of those were relaxed by a learned potential and then loosely by DFT, which in a few left the potential's cell as it was.", "The states at the Fermi level are averaged over about 0.1 eV.", "A label such as La1 counts that element's sites, in the structure's order.", "The formation energy is relative to fcc Ca, double hcp La and hcp Mg.", "Our list of phases has no other structure of this formula, so none was compared."], "caution": "Some of these results are doubtful; see the notes after them.", "structure": {"cell": {"a": 13.523, "b": 3.943, "c": 12.689, "beta": 108.97}, "sites": [["Ca", "2a", 0, 0, 0], ["La", "4i", 0.0191, 0, 0.3392], ["La", "4i", 0.3097, 0, 0.4114], ["La", "4i", 0.3136, 0, 0.1256], ["Mg", "4i", 0.3555, 0, 0.7955]], "relaxed_in": "r²SCAN", "before_relaxation": {"source": "a calculated one from the Alexandria database", "space_group": "C2/m", "cell": {"a": 13.564, "b": 3.903, "c": 12.493, "beta": 108.77}, "sites": [["Ca", "2a", 0, 0, 0], ["La", "4i", 0.0146, 0, 0.3402], ["La", "4i", 0.3103, 0, 0.4133], ["La", "4i", 0.3122, 0, 0.1252], ["Mg", "4i", 0.3551, 0, 0.7929]]}}, "values": {"formation_energy_eV_per_atom": -0.045, "energy_above_hull_meV_per_atom": 22, "cohesive_energy_eV_per_atom": 3.28, "band_gap_eV": 0.0, "states_at_fermi_level_per_eV_per_atom": 0.88, "unenhanced_sommerfeld_coefficient_mJ_per_K2_per_mol_of_atoms": 2.08, "density_g_per_cm3": 4.79, "volume_Å3_per_atom": 35.55, "magnetic_order": "ferrimagnetic", "kind_of_order_is_decided_in_this_method": true, "net_moment_μB_per_formula_unit": 0.36, "dimensions_of_bonding": 3, "is_polar": false, "nearest_neighbours_Å": {"Ca–Mg": 3.34, "La–Mg": 3.4}, "neighbours": {"Ca": "4 Mg at 3.34 Å, 6 La (4 at 3.92 and 2 at 4.02 Å) and 2 Ca at 3.94 Å", "La1": "2 Mg at 3.40 Å, 10 La at 3.73 to 4.28 Å and 1 Ca at 4.23 Å", "La2": "2 Mg at 3.46 Å and 10 La at 3.64 to 3.94 Å [anticuboctahedron]", "La3": "2 Mg at 3.41 Å, 7 La at 3.64 to 3.94 Å and 3 Ca (2 at 3.92 and 1 at 4.02 Å)", "Mg": "2 Ca at 3.34 Å and 6 La (2 at 3.40, 2 at 3.41 and 2 at 3.46 Å)"}, "shortest_distances_of_other_pairs_Å": {"Mg–Mg": 3.94}, "lowest_mixture_of_other_formulas": [{"formula": "La4Mg", "space_group": "I4/mmm", "share_of_atoms": 0.794, "formation_energy_eV_per_atom": -0.065, "structure_is_from": "the Materials Project"}, {"formula": "CaLaMg2", "space_group": "Fm-3m", "share_of_atoms": 0.127, "formation_energy_eV_per_atom": -0.12, "structure_is_from": "the Materials Project"}, {"formula": "Ca", "share_of_atoms": 0.079}], "energy_above_that_mixture_meV_per_atom": 22}, "notes_on_the_results": {"notes": ["DFT often gives a metal weak moments that the real one lacks, so this one's may not be real."]}, "run_times": {"relaxation_and_ground_state": ["The learned potential PET-MAD, first guess at the structure, which DFT may not use (9 atoms): 15 s on 4 vCPUs (AMD EPYC).", "r²SCAN single point, 3 runs (9 atoms): from 16 s (144 k-points, light settings) to 78 s (36 k-points, spin-polarised) on 4 vCPUs (AMD EPYC), summing to 1.9 min.", "r²SCAN single point, 6 runs (spin-polarised, light settings): from 21 s (9 atoms, 135 k-points) to 93 s (18 atoms, 72 k-points) on 16 vCPUs (AMD EPYC), summing to 5.0 min.", "r²SCAN relaxation, 5 runs (9 atoms): from 22 s (144 k-points, 6 steps) to 97 s (320 k-points, spin-polarised, 3 steps) on 16 vCPUs (AMD EPYC), summing to 4.2 min.", "r²SCAN single point with band energies (9 atoms, 320 k-points, bands at 225 k-points, spin-polarised): 1.7 min on 16 vCPUs (AMD EPYC).", "Together these used 3.1 vCPU-hours."]}}